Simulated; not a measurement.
{"formula": "Sr2LaAg3", "space_group": "Cmmm", "property": "Bader charges", "method": {"name": "r²SCAN, with Bader's analysis of the density", "program": "our DFT code", "known_error": "In our tests on over 100 crystals, our DFT code's and VASP's mean charges of an element differed by 0.01 e in the median, and by about 0.3 e at most, in perchlorates, where our DFT code's match a calculation with all the electrons."}, "notes": ["A Bader charge is not an oxidation state: in a salt it's usually smaller, and in an alloy it also counts how the atoms share the space.", "Our own script averages the atoms' charges, and gives any maximum of the density on a bond between two like atoms of a non-metal or metalloid to those atoms.", "Electrons between the atoms, as in an electride, count as an atom's unless the density has a maximum there."], "structure": {"cell": {"a": 5.466, "b": 16.469, "c": 7.748}, "sites": [["Sr", "2a", 0, 0, 0], ["Sr", "2d", 0, 0, 0.5], ["Sr", "4i", 0, 0.3327, 0], ["La", "4j", 0, 0.3348, 0.5], ["Ag", "4l", 0, 0.5, 0.2593], ["Ag", "8n", 0, 0.1725, 0.2745]], "relaxed_in": "r²SCAN", "starting_structure": "a calculated one from the Alexandria database"}, "values": {"mean_charges_e": {"Sr": 1.29, "La": 1.32, "Ag": -1.3}, "mean_basin_volumes_Å3": {"Sr": 21.6, "La": 25.1, "Ag": 35.4}}, "ground_state": {"method": "r²SCAN", "program": "our DFT code", "energy_above_hull_meV_per_atom": 36, "magnetic_order": "none"}, "run_times": {"this_property": ["Our DFT code, r²SCAN single point with Bader charges (12 atoms, 270 k-points): 13 s on 16 vCPUs (AMD EPYC)."]}}